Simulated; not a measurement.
{"fragment": "HN(CH3)2", "formula": "C2H7N", "face": "Ti₅Si₃(0001)", "about": "Part of a network of reactions for the thermal atomic layer deposition of Ti5Si3 on itself. The slab was cut from the crystal at rev-vdW-DF2's lattice (a = 7.444, c = 5.105 Å), and is 7.7 Å thick, with its lowest 53% of atoms held and Si and Ti outermost. In rev-vdW-DF2 it had the lowest surface energy of 13 endings of 3 low-index faces that aren't polar, each in its smallest cell, at chemical potentials midway between those of the film's equilibria with its two neighbouring solids. It's a magnet in rev-vdW-DF2, with up to 0.3 μB on an atom, and the learned potentials that proposed its structures take no spin. In rev-vdW-DF2's tests of this slab with Cl, CO and an adatom, a finer k-mesh than the energies' moved an energy of adsorption by up to 0.005 eV (0.2%), and more held layers by 0.08 eV (3.8%), where the percentages are of those energies' mean size. The moments lie in the slab's held underside, and the calculated crystal has none. They vary by a few μB a cell with the method and the k-mesh, at little cost in energy. r²SCAN+rVV10 would make the clean slab a stronger magnet, and 10 meV an atom lower than without spin, but that state isn't used.", "method": "Plane-wave PAW DFT. rev-vdW-DF2 made the structures and vibrations, from starts that learned potentials proposed, and r²SCAN+rVV10, optB88-vdW and RPBE are single points on those structures. optB88-vdW is close kin to rev-vdW-DF2, so their agreement shows little, and RPBE has no dispersion, so it binds large fragments too weakly. A star marks what is adsorbed. Each fragment is alone in its cell on a clean face, where a film that grows is crowded and rough. Energies are electronic, with no zero-point energy unless they say so. The slab is Ti54Si36, with its lowest 48 atoms held, in a cell of 1.44 nm² by 25 Å, with a dipole correction. Its k-mesh is 2×2 shifted for structures and 3×3 shifted for energies, which are extrapolated from a Gaussian smearing of 0.2 eV. Each energy had a search for lower electronic states. rev-vdW-DF2's also tested for a magnet, and the other methods have spin only where it found one. Free molecules and solids were relaxed in rev-vdW-DF2 too, in cells and meshes of their own, and each method has one cutoff for them and the slab. Atoms count as bonded within 1.22 times the sum of their covalent radii plus 0.1 Å, and hollows of different stacking aren't told apart. Wavenumbers are with the slab held still, so by the reduced mass the stretch of a bond to one of its atoms is too low, by up to about half where that atom is much the lighter.", "search": "The learned potential PET-MAD relaxed 112 starts, which were made by docking it at random sites. It then tried 64 changes to the lowest. Another learned potential relaxed 144 more starts. DFT relaxed 5 of the proposed structures.", "known_errors": ["Against 9 binding energies of H, O and small molecules on Ru, Rh and Ir, derived from measurements, the mean absolute error was 0.33 eV (29% of the mean size) in rev-vdW-DF2, 0.49 (43%) in r²SCAN+rVV10, 0.33 (29%) in optB88-vdW and 0.29 (25%) in RPBE. In rev-vdW-DF2, all of them were too strong. RPBE's error is mostly that of NH₃ and two alkanes, which it binds too weakly or not at all. In rev-vdW-DF2, 7 differences between them of over 0.2 eV (0.61 on average) were 25% off, and 100% had the right sign. So rev-vdW-DF2 missed our pass mark (0.2 eV and 25%, with differences under 50% off and 85% right in sign). Trends between faces are barely tested. No measured case had a halogen, a precursor or a large ligand, or was on Mo or a compound.", "A random 75 early fragments were searched again, about three times as hard and from another seed. In rev-vdW-DF2 that found a state over 0.1 eV lower (3% of a mean formation energy) in 6 of them, by at most 0.8 eV. The larger ones among them had had about 50 to 65 starts on PET-MAD, where later ones have 112."], "adsorption_energy_eV": {"reaction": "HN(CH3)2(g) → HN(CH3)2*", "rev-vdW-DF2": -1.42, "r²SCAN+rVV10": -1.53, "optB88-vdW": -1.46, "RPBE": -0.68, "range": "0.85 eV, 67% of their mean size (0.11 eV without RPBE)", "signs": "agree"}, "formation_energy_eV": {"reaction": "2 CH4(g) + NH3(g) → HN(CH3)2* + 2 H2(g)", "rev-vdW-DF2": 0.47, "r²SCAN+rVV10": 0.59, "optB88-vdW": 0.41, "RPBE": 1.51, "range": "1.10 eV, 148% of their mean size (0.18 eV without RPBE)", "signs": "agree"}, "desorption": {"about": "Whole, by detailed balance with an ideal gas, assuming that every collision sticks with no barrier, on 15 sites a nm². It may react sooner. The adsorbate's atoms vibrate harmonically on a rigid slab, with imaginary modes and those under 50 cm⁻¹ raised to that, which understates the entropy of what is loosely bound.", "°C": [200, 300, 400], "rev-vdW-DF2_zero_point_change_on_adsorbing_eV": 0.07, "free_energy_of_adsorption_at_10_Pa_eV": {"rev-vdW-DF2": [-0.12, 0.13, 0.38], "r²SCAN+rVV10": [-0.22, 0.03, 0.28], "optB88-vdW": [-0.16, 0.09, 0.34], "RPBE": [0.62, 0.88, 1.13]}, "log10_rate_constant_per_s": {"rev-vdW-DF2": [2.8, 5.2, 6.8], "r²SCAN+rVV10": [1.7, 4.3, 6.1], "optB88-vdW": [2.3, 4.8, 6.5], "RPBE": [10.7, 11.7, 12.4], "range": [9.0, 7.4, 6.3], "range_without_RPBE": [1.1, 0.9, 0.7]}}, "in_rev-vdW-DF2": {"bonded": "N to 1 Ti", "bonds_to_the_slab_Å": {"N5–Ti(s)": [2.27]}, "own_bonds_Å": {"C1–N5": 1.48, "N5–C7": 1.48}, "bader_charge_e": -0.0, "bader_charges_e": {"C1": 0.29, "N5": -1.03, "C7": 0.29}, "work_function_eV": {"clean": 4.54, "with_it": 3.88}, "d_band_centre_of_the_bonded_atoms_when_clean_eV": 0.95, "moment_of_the_cell_μB": {"clean": 2.07, "with_it": 1.43}, "largest_move_of_a_slab_atom_Å": 0.24, "wavenumbers_cm-1": "63 76 77 180 204 230 239 341 436 873 957 991 1036 1091 1182 1224 1378 1386 1411 1427 1438 1445 1447 2910 2919 2990 3003 3023 3038 3309", "poses_and_their_eV_above_it_on_the_structures_mesh": [["N to 1 Ti", 0.0], ["N to 1 Ti", 0.03]], "structure_Å": "C1 0.00 0.00 2.95; H2 0.23 -0.21 4.01; H3 -0.87 0.66 2.90; H4 -0.24 -0.93 2.43; N5 1.15 0.67 2.29; H6 1.95 0.03 2.34; C7 1.51 1.90 3.04; H8 1.62 1.68 4.11; H9 2.45 2.30 2.64; H10 0.71 2.65 2.90; Ti(s) 1.06 0.88 0.03"}, "doubts": ["Some of these results are doubtful; see the notes after them."], "notes_on_the_results": {"doubts": ["It has no spin in r²SCAN+rVV10, which would make the slab a stronger magnet. Its energy includes rev-vdW-DF2's change with spin less the clean slab's, of -0.02 eV.", "It had the program's warning on its electronic state: unconfirmed state."]}, "run_times": ["a search for a fragment's poses with the learned potential PET-MAD (100 atoms): 520 s on 16 vCPUs (AMD EPYC).", "relaxations with a learned potential, and not DFT (100 atoms): 22 s on one shared H100.", "rev-vdW-DF2 relaxation of a slab, 6 runs (90 to 100 atoms): 360 to 1,360 s each on 16 vCPUs (AMD EPYC, Intel Xeon).", "rev-vdW-DF2 single point on a slab, with a search for lower electronic states, 5 runs (90 to 100 atoms): 38 to 9,352 s each on 16 vCPUs (AMD EPYC, Intel Xeon).", "r²SCAN+rVV10 single point on a slab, with a search for lower electronic states, 2 runs (90 to 100 atoms): 334 to 365 s each on 16 vCPUs (Intel Xeon).", "optB88-vdW single point on a slab, with a search for lower electronic states, 2 runs (90 to 100 atoms): 889 to 1,439 s each on 16 vCPUs (AMD EPYC).", "RPBE single point on a slab, with a search for lower electronic states, 2 runs (90 to 100 atoms): 1,175 to 1,392 s each on 16 vCPUs (AMD EPYC, Intel Xeon).", "rev-vdW-DF2 force constants of an adsorbate by finite differences in the DFT code, 2 runs (100 atoms): 1,136 to 4,120 s each on 16 vCPUs (AMD EPYC, Intel Xeon)."]}